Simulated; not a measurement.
{"formula": "MnGe2F6", "space_group": "P2_1/c", "property": "magnetic ground state among collinear orders", "method": {"name": "r²SCAN+U (U = 1.7 eV on Mn)", "program": "dft", "known_error": "On oxides and halides with a U in our tests, it told rightly whether a magnet has a net moment or is an antiferromagnet in 158 of 184, missed measured ordered moments by 0.3 μB on average, and gave an order to 10 of 11 that really have none. Its competing phases and elements may have used one too. Put on one zero, their energies agreed within 0.13 meV per atom in nine of ten, but about one magnetic run in fifty ended in another state."}, "notes": ["The moments are spins alone, and a site's is that within a sphere whose radius is about 0.4 of its atom's shortest bond.", "In our tests on five chlorides and bromides, the gap in r²SCAN with a U was up to 1.5 eV too narrow. We have tested no fluoride, whose gap may be several eV too narrow."], "caution": "Some of these results are doubtful; see the notes after them.", "structure": {"cell": {"a": 5.07, "b": 5.927, "c": 10.871, "beta": 114.17}, "sites": [["Mn", "2a", 0, 0, 0], ["Ge", "4e", 0.3469, 0.1218, 0.3456], ["F", "4e", 0.2415, 0.2132, 0.1667], ["F", "4e", 0.2378, 0.096, 0.887], ["F", "4e", 0.2825, 0.7626, 0.6087]], "relaxed_in": "r²SCAN+U (U = 1.7 eV on Mn)", "starting_structure": "a guess, made by putting other elements into another crystal's structure, and relaxing or resizing it with learned potentials"}, "values": {"magnetic_order": "antiferromagnetic", "kind_of_order_is_decided_in_this_method": true, "net_moment_μB_per_formula_unit": 0.0, "site_moments_μB": {"Mn": [4.28, -4.28]}, "list_of_orders": [{"order": "the ground state's order (spins opposed in none of the Mn–Mn pairs at 5.07 Å, none at 5.93 Å and all at 6.19 Å)", "energy_meV_per_magnetic_atom": -0.6}, {"order": "spins opposed in none of the Mn–Mn pairs at 5.07 Å, none at 5.93 Å and half at 6.19 Å", "energy_meV_per_magnetic_atom": -0.3}, {"order": "spins opposed in none of the Mn–Mn pairs at 5.07 Å, all at 5.93 Å and half at 6.19 Å", "energy_meV_per_magnetic_atom": -0.3}, {"order": "spins opposed in all of the Mn–Mn pairs at 5.07 Å, none at 5.93 Å and all at 6.19 Å", "energy_meV_per_magnetic_atom": -0.2}, {"order": "parallel spins", "energy_meV_per_magnetic_atom": 0}]}, "ground_state": {"method": "r²SCAN+U", "program": "dft", "energy_above_hull_meV_per_atom": 44}, "notes_on_the_results": {"notes": ["By their coarse meshes of k-points, the list's energies can be several meV off.", "The lowest orders that were compared lie within 1 meV per magnetic atom of each other, so in this method the crystal would order only below about 10 K, if at all, unless other pairs of spins couple more strongly.", "The crystal's relaxation moved far from the starting structure.", "Spins are parallel out to 5.93 Å, and opposed in all of the Mn–Mn pairs at 6.19 Å and in all at 6.44 Å. The spins form alternating (001) layers, 5.0 Å apart.", "This is the lowest state found from 13 collinear starts. The list's distances and energies, per Mn, are from rougher runs with fewer k-points, on the structure relaxed from parallel spins. With the full k-points, and relaxed only where that promised a gain, this state lies 0.6 meV per Mn below parallel spins. Relaxing this order promised next to no gain, so its structure is the one to which the parallel start relaxed. The list leaves out further states, from −0.1 up."]}}